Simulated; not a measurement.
{"formula": "C13H8Cu2N3O4", "space_group": "Cc", "property": "magnetic ground state among collinear orders", "method": {"name": "r²SCAN+rVV10", "program": "dft", "known_error": "On insulators without a U in our tests, it told rightly whether a magnet has a net moment or is an antiferromagnet in 124 of 135, missed measured ordered moments by 0.4 μB on average, and gave an order to 9 of 22 that really have none. Its competing phases and elements may have used any of our builds. Put on one zero, their energies agreed within 0.13 meV per atom in nine of ten, but about one magnetic run in fifty ended in another state."}, "notes": ["The moments are spins alone, and a site's is that within a sphere whose radius is about 0.4 of its atom's shortest bond.", "A label such as Cu1 counts that element's sites, in the structure's order.", "r²SCAN binds monovalent Cu in oxides too weakly against divalent Cu and the metal, by about 0.1 eV for each Cu atom in our test against measurement. So it makes Cu₂O unstable against CuO and Cu, though the real one is stable.", "Without a U, the gap in r²SCAN+rVV10 of a compound with moments on an open d shell can be several times too narrow."], "caution": "Some of these results are doubtful; see the notes after them.", "structure": {"cell": {"a": 4.783, "b": 25.173, "c": 10.656, "beta": 95.97}, "sites": [["Cu", "4a", 0, 0.1131, 0], ["Cu", "4a", 0.0248, 0.131, 0.535], ["C", "4a", 0.046, 0.1895, 0.2112], ["C", "4a", 0.1079, 0.4353, 0.3077], ["C", "4a", 0.1103, 0.4763, 0.7248], ["C", "4a", 0.1331, 0.236, 0.2731], ["C", "4a", 0.1423, 0.3716, 0.0112], ["C", "4a", 0.3355, 0.2675, 0.225], ["C", "4a", 0.351, 0.2034, 0.0601], ["C", "4a", 0.3547, 0.4671, 0.8041], ["C", "4a", 0.4343, 0.3188, 0.2868], ["C", "4a", 0.4485, 0.2501, 0.1169], ["C", "4a", 0.4621, 0.4929, 0.3837], ["C", "4a", 0.4847, 0.026, 0.7279], ["C", "4a", 0.4878, 0.067, 0.1388], ["O", "4a", 0.1093, 0.1536, 0.7368], ["O", "4a", 0.1387, 0.3951, 0.6139], ["O", "4a", 0.2301, 0.0606, 0.0981], ["O", "4a", 0.3297, 0.33, 0.3887], ["N", "4a", 0.1516, 0.174, 0.106], ["N", "4a", 0.3432, 0.4446, 0.3847], ["N", "4a", 0.3976, 0.1276, 0.507], ["H", "4a", 0.016, 0.3961, 0.3109], ["H", "4a", 0.0405, 0.2477, 0.3571], ["H", "4a", 0.1146, 0.2276, 0.579], ["H", "4a", 0.1486, 0.0012, 0.9486], ["H", "4a", 0.2931, 0.035, 0.6684], ["H", "4a", 0.437, 0.1881, 0.9773], ["H", "4a", 0.3853, 0.3357, 0.744], ["H", "4a", 0.4602, 0.4291, 0.8044]], "relaxed_in": "r²SCAN+rVV10", "starting_structure": "a measured one from the Crystallography Open Database"}, "values": {"magnetic_order": "antiferromagnetic", "kind_of_order_is_decided_in_this_method": false, "net_moment_μB_per_formula_unit": 0.0, "site_moments_μB": {"Cu1": [0.66, -0.66], "O3": [0.06, -0.06], "O4": [0.05, -0.05], "N1": [0.06, -0.06], "N2": [0.05, -0.05]}, "list_of_orders": [{"order": "the ground state's order (spins opposed in none of the Cu1–Cu1 pairs at 4.78 Å, all at 7.80 Å and all at 8.88 Å)", "energy_meV_per_magnetic_atom": -0.2}, {"order": "spins opposed in none of the Cu1–Cu1 pairs at 4.78 Å, all at 7.80 Å and none at 8.88 Å", "energy_meV_per_magnetic_atom": -0.1}, {"order": "spins opposed in all of the Cu1–Cu1 pairs at 4.78 Å, none at 7.80 Å and half at 8.88 Å", "energy_meV_per_magnetic_atom": -0.1}, {"order": "spins opposed in all of the Cu1–Cu1 pairs at 4.78 Å, half at 7.80 Å and all at 8.88 Å", "energy_meV_per_magnetic_atom": -0.1}, {"order": "parallel spins", "energy_meV_per_magnetic_atom": 0}]}, "ground_state": {"method": "r²SCAN+rVV10", "program": "dft", "energy_above_hull_meV_per_atom": 252}, "notes_on_the_results": {"notes": ["By their coarse meshes of k-points, the list's energies can be several meV off.", "The lowest orders that were compared lie within 1 meV per magnetic atom of each other, so in this method the crystal would order only below about 10 K, if at all, unless other pairs of spins couple more strongly.", "The magnetic order is undecided, since the lowest states are too close to rank with confidence. One of them has a net moment of 1.0 μB per formula unit, and the values are for another. Spins are parallel out to 4.78 Å, and opposed in all of the Cu1–Cu1 pairs at 7.80 Å and in all at 8.85 Å. The spins form alternating (010) layers, 5.7 to 6.9 Å apart.", "This is the lowest state found from ten collinear starts. The list's distances and energies, per magnetic atom, are from rougher runs with fewer k-points, on the structure relaxed from parallel spins. With the full k-points, and relaxed only where that promised a gain, this state lies 0.2 meV per magnetic atom below parallel spins. Relaxing this order promised next to no gain, so its structure is the one to which the parallel start relaxed. In the rougher runs, an opposed order at −0.1 meV per magnetic atom has a gap in r²SCAN+rVV10 that is 0.05 eV wider than parallel spins'. The list leaves out further states, from −0.1 up. The atoms that count as magnetic here are half of the Cu."]}}